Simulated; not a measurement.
{"step": "(CH3)2NNH2* + O* → CH3N(CH2)NH2* + OH*", "face": "Mo(110)", "about": "Part of a network of reactions for the thermal atomic layer deposition of Mo on itself. The slab was cut from the crystal at rev-vdW-DF2's lattice (a = 3.149 Å), and is 6.7 Å thick, with its lowest 50% of atoms held. In rev-vdW-DF2's tests of this slab with Cl, CO and an adatom, a finer k-mesh than the energies' moved an energy of adsorption by up to 0.03 eV (1.5%), a wider cell (where the site was the same) by 0.02 eV (0.8%), and more held layers by 0.02 eV (0.9%), where the percentages are of those energies' mean size. ", "method": "Plane-wave PAW DFT in our DFT code. rev-vdW-DF2 made the structures and vibrations, from starts that learned potentials proposed, and r²SCAN+rVV10, optB88-vdW and RPBE are single points on those structures. optB88-vdW is close kin to rev-vdW-DF2, so their agreement shows little, and RPBE has no dispersion, so it binds large fragments too weakly. A star marks what is adsorbed. Each fragment is alone in its cell on a clean face, where a film that grows is crowded and rough. Energies are electronic, with no zero-point energy unless they say so. The slab is Mo64, with its lowest 32 atoms held, in a cell of 1.12 nm² by 25 Å, with a dipole correction. Its k-mesh is 2×2 shifted for structures and 3×3 for energies, which are extrapolated from a Gaussian smearing of 0.2 eV. Each energy had a search for lower electronic states. rev-vdW-DF2's also tested for a magnet, and the other methods have spin only where it found one. Wavenumbers are with the slab held still, so by the reduced mass the stretch of a bond to one of its atoms is too low, by up to about half where that atom is much the lighter. Reactants and products are each at their lowest found, and apart, from runs that aren't among those timed here. Atoms count as bonded within 1.22 times the sum of their covalent radii plus 0.1 Å, and hollows of different stacking aren't told apart.", "search": "The learned potential PET-MAD began 18 scans and 40 guesses with the bonds half made, and refined the lowest, which it also tried at 24 other places. Another learned potential climbed from 32 copies of the lowest tops. DFT tried 2 of the lowest paths, and a lower one may exist. Moves between sites and conformers are taken to be faster than the step. One calculator jumped between all these structures, which is the likely cause of any warning on its trajectory's energy.", "known_errors": ["Against 15 barriers of small molecules on Ru, Rh, Ir and NiAl, derived from measurements (three are those of functionals that match molecular beams, one of them RPBE), the mean absolute error was 0.41 eV (46% of the mean size) in rev-vdW-DF2, 0.50 (55%) in r²SCAN+rVV10, 0.35 (39%) in optB88-vdW and 0.16 (18%) in RPBE. On average rev-vdW-DF2 put the 7 from the gas 0.56 eV (77%) too low, the 5 splittings on the surface 0.29 eV (31%) too low and the 3 recombinations 0.28 eV (22%) too high. In rev-vdW-DF2, 29 differences between them of over 0.2 eV (0.87 on average) were 58% off, and 86% had the right sign. So rev-vdW-DF2 missed our pass mark (0.2 eV and 25%, with differences under 50% off and 85% right in sign). RPBE met it. Trends between faces are barely tested. No measured case had a halogen, a precursor or a large ligand, or was on Mo or a silicide.", "A random 162 steps were searched again on PET-MAD alone, about three times as hard and from another seed. In rev-vdW-DF2 its top was over 0.1 eV lower (about 14% of a typical barrier) in 24, and that much higher in 11. Only 10 of the lower ones were converged saddles that lead to the products, and those were at most 0.5 eV lower.", "As a test of the program alone, VASP made r²SCAN+rVV10 single points on the same structures for 1099 steps of smaller fragments without spin. Its barriers differed from our DFT code's by a mean 0.004 eV (0.6% of their mean size), and by at most 0.03."], "outcome": "The top is a saddle that was converged on DFT's forces, with a negative curvature along its mode. DFT relaxations from its two sides gave the structures before and after it. Those could stop at 0.05 eV/Å, so either may be a shelf and no true minimum.", "top_above_the_reactants_eV": {"rev-vdW-DF2": 1.31, "r²SCAN+rVV10": 1.34, "optB88-vdW": 1.4, "RPBE": 1.47, "range": "0.16 eV, 12% of their mean size (0.09 eV without RPBE)"}, "reaction_energy_eV": {"rev-vdW-DF2": 0.33, "r²SCAN+rVV10": 0.28, "optB88-vdW": 0.44, "RPBE": 0.54, "range": "0.26 eV, 65% of their mean size (0.16 eV without RPBE)", "signs": "agree"}, "rates": {"about": "By transition-state theory, at kT/h over the highest in free energy of the top and the two sides, with no tunnelling, diffusion or count of equivalent paths. Where two fragments meet, a constant is per site, and is to be multiplied by both coverages. The adsorbate's atoms vibrate harmonically on a rigid slab, with imaginary modes and those under 50 cm⁻¹ raised to that, which understates the entropy of what is loosely bound.", "°C": [200, 300, 400], "forward": {"rev-vdW-DF2_zero_point_change_to_the_top_eV": -0.14, "rev-vdW-DF2_prefactor_over_the_top_at_300_°C_per_s": "1.8e+12", "log10_rate_constant_per_s": {"rev-vdW-DF2": [-0.2, 2.0, 3.6], "r²SCAN+rVV10": [-0.5, 1.7, 3.3], "optB88-vdW": [-1.1, 1.2, 2.9], "RPBE": [-1.9, 0.6, 2.3], "range": [1.7, 1.4, 1.3], "range_without_RPBE": [0.9, 0.8, 0.7]}}, "backward": {"rev-vdW-DF2_zero_point_change_to_the_top_eV": -0.07, "rev-vdW-DF2_prefactor_over_the_top_at_300_°C_per_s": "3.4e+12", "log10_rate_constant_per_s": {"rev-vdW-DF2": [2.9, 4.6, 5.7], "r²SCAN+rVV10": [2.0, 3.9, 5.2], "optB88-vdW": [3.1, 4.7, 5.9], "RPBE": [3.4, 5.0, 6.1], "range": [1.4, 1.1, 0.9], "range_without_RPBE": [1.1, 0.8, 0.7]}}}, "in_rev-vdW-DF2": {"apart": {"(CH3)2NNH2*": "N to 1 Mo (×2)", "O*": "O to 3 Mo", "CH3N(CH2)NH2*": "C to 3 Mo; N to 1 Mo (×2)", "OH*": "O to 3 Mo"}, "along_the_path": {"before": {"eV_against_the_top_on_the_structures_mesh": -1.28, "parting_C6–H9_Å": 1.1, "forming_H9–O13_Å": 2.41, "bonded": "N to 1 Mo (×2); O to 3 Mo"}, "top": {"eV_against_the_top_on_the_structures_mesh": 0.0, "parting_C6–H9_Å": 1.51, "forming_H9–O13_Å": 1.17, "bonded": "N to 1 Mo (×2); C to 1 Mo; H to 1 Mo; O to 3 Mo"}, "after": {"eV_against_the_top_on_the_structures_mesh": -0.55, "parting_C6–H9_Å": 2.83, "forming_H9–O13_Å": 0.98, "bonded": "N to 1 Mo (×2); C to 1 Mo; O to 3 Mo"}}, "at_the_top": {"bonds_to_the_slab_Å": {"N5–Mo(s)": [2.3], "C6–Mo(s)": [2.48], "H9–Mo(s)": [2.01], "N10–Mo(s)": [2.28], "O13–Mo(s)": [2.12, 2.14, 2.21]}, "own_bonds_Å": {"C1–N5": 1.48, "N5–C6": 1.48, "N5–N10": 1.47, "H9–O13": 1.17}, "bader_charge_e": -1.07, "bader_charges_e": {"C1": 0.28, "N5": -0.69, "C6": -0.06, "N10": -0.74, "O13": -1.15}, "work_function_eV": {"clean": 4.84, "with_it": 3.64}, "d_band_centre_of_the_bonded_atoms_when_clean_eV": -0.21, "largest_move_of_a_slab_atom_Å": 0.11, "wavenumbers_cm-1": "1092i 121 128 160 203 271 291 314 324 401 420 436 489 537 560 631 777 915 987 1041 1063 1112 1128 1166 1200 1275 1369 1388 1417 1436 1541 1638 2768 2897 2989 2994 3039 3218 3325", "structure_Å": "C1 0.00 0.00 3.33; H2 0.10 1.08 3.17; H3 -1.06 -0.27 3.29; H4 0.43 -0.29 4.31; N5 0.69 -0.72 2.23; C6 0.60 -2.19 2.38; H7 -0.47 -2.44 2.48; H8 1.05 -2.48 3.37; H9 1.63 -3.18 1.91; N10 2.12 -0.36 2.22; H11 2.18 0.64 2.49; H12 2.63 -0.92 2.92; O13 2.39 -3.90 1.38; Mo(s) 0.04 -0.32 0.06; Mo(s) 0.94 -2.91 0.04; Mo(s) 2.88 -0.41 0.07; Mo(s) 1.93 -5.52 0.08; Mo(s) 3.77 -2.97 0.07"}}, "run_times": ["a search for a fragment's poses with the learned potential PET-MAD (76 atoms): 251 s on 16 vCPUs (AMD EPYC).", "a search for a step's saddles with the learned potential PET-MAD (77 atoms): 1,161 s on 16 vCPUs (AMD EPYC).", "rev-vdW-DF2 search for a saddle and its ends in our DFT code, with the learned potential PET-MAD choosing the steps (77 atoms): 775 s on 16 vCPUs (AMD EPYC).", "rev-vdW-DF2 relaxation of a slab in our DFT code (64 atoms): 29 s on 16 vCPUs (AMD EPYC).", "rev-vdW-DF2 single point on a slab in our DFT code, with a search for lower electronic states, 3 runs (64 to 77 atoms): 20 to 371 s each on 16 vCPUs (AMD EPYC).", "r²SCAN+rVV10 single point on a slab in our DFT code, with a search for lower electronic states, 2 runs (64 to 77 atoms): 166 to 199 s each on 16 vCPUs (AMD EPYC).", "optB88-vdW single point on a slab in our DFT code, with a search for lower electronic states, 2 runs (64 to 77 atoms): 41 to 67 s each on 16 vCPUs (AMD EPYC).", "RPBE single point on a slab in our DFT code, with a search for lower electronic states, 2 runs (64 to 77 atoms): 45 to 71 s each on 16 vCPUs (AMD EPYC).", "searches for saddles and their ends with a learned potential, and not DFT (77 atoms): 5 s on one shared H100.", "rev-vdW-DF2 force constants of an adsorbate by finite differences in our DFT code, 3 runs (77 atoms): 472 to 773 s each on 16 vCPUs (AMD EPYC)."]}